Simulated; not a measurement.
{"formula": "BaLa2Ru", "space_group": "Pmmn", "property": "electric field gradients and quadrupole couplings", "method": {"name": "r²SCAN", "program": "dft", "known_error": "In our tests on 74 crystals, none a known magnet or with a U, 83 quadrupole couplings lay typically 10% from the measured ones, but small ones can be far off, and in four salts with nearly degenerate d orbitals Fe's Mössbauer splittings were mostly 1.6 to 3 times too large."}, "notes": ["The gradients are for atoms at rest. Vzz is the tensor's principal value of largest size. A coupling is the size of eQVzz/h, for the isotope's tabulated quadrupole moment Q (Stone, IAEA, INDC(NDS)-0833, 2021). A site's number counts its element's sites in the structure's order."], "caution": "Some of these results are doubtful; see the notes after them.", "structure": {"origin_choice": 2, "cell": {"a": 4.391, "b": 5.535, "c": 12.764}, "sites": [["Ba", "2a", 0.25, 0.25, 0.1093], ["La", "2a", 0.25, 0.25, 0.4346], ["La", "2a", 0.25, 0.25, 0.7284], ["Ru", "2b", 0.25, 0.75, 0.384]], "relaxed_in": "r²SCAN", "starting_structure": "a calculated one from the Alexandria database"}, "values": {"sites": {"Ba": {"Vzz_1e21_V_per_m2": 2.94, "asymmetry": 0.74, "isotope": "137Ba", "quadrupole_coupling_size_MHz": 16.8, "highest_NQR_line_MHz": 9.11}, "La1": {"Vzz_1e21_V_per_m2": 8.05, "asymmetry": 0.51, "Vzz_axis": "along b", "isotope": "139La", "quadrupole_coupling_size_MHz": 40.1, "highest_NQR_line_MHz": 8.36}, "La2": {"Vzz_1e21_V_per_m2": -6.16, "asymmetry": 0.67, "Vzz_axis": "along b", "isotope": "139La", "quadrupole_coupling_size_MHz": 30.7, "highest_NQR_line_MHz": 6.27}, "Ru": {"Vzz_1e21_V_per_m2": 7.51, "asymmetry": 0.48, "isotope": "101Ru", "quadrupole_coupling_size_MHz": 83.6, "highest_NQR_line_MHz": 24.1}}}, "ground_state": {"method": "r²SCAN", "program": "dft", "energy_above_hull_meV_per_atom": 36, "magnetic_order": "ferromagnetic", "kind_of_order_is_decided_in_this_method": false}, "notes_on_the_results": {"notes": ["The run for the nuclei lost most of the crystal's weak moments, so its values aren't those of the magnetic state.", "At Ba and Ru, a coarser mesh of k-points may change the gradient by up to a quarter, or by 0.04 × 10²¹ V/m² where it is small.", "The remaining notes are on the crystal's structure and ground state.", "The magnetic order is undecided, since a rougher run with opposed spins, which are slight within the atomic spheres, ended near or below parallel spins and wasn't followed up. DFT often gives a metal weak moments that the real one lacks, so this one's may not be real."]}, "run_times": {"this_property": ["r²SCAN single point with electric field gradients, 2 runs (8 atoms, spin-polarised): 4.9 min (648 k-points) and 6.6 min (1,320 k-points) on 16 vCPUs (AMD EPYC)."]}}